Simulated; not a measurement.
{"formula": "La2Y3Pd2", "space_group": "C2/m", "property": "magnetic moments under pressure", "method": {"name": "r²SCAN, from cells of slightly less and more volume with the shape and atoms relaxed, at 0 K", "program": "dft", "known_error": "In our tests of r²SCAN on three strongly magnetic metals, the net moment's fall with pressure was within 12% of the measured one in two of them, but three times too small in YFe₂, and in 29 crystals whose d ln m/d ln V was 1 or more, another meta-GGA found no magnetic order in half, and typically differed by a factor of two in the rest."}, "notes": ["The remaining notes are on the crystal's structure and ground state.", "r²SCAN can give a metal moments that are too large, or that the real one lacks, and can choose the wrong order."], "values": {"log_moment_slope_with_log_volume": 2.33, "hydrostatic_bulk_modulus_GPa": 47.7}, "structure": {"cell": {"a": 12.805, "b": 3.789, "c": 9.329, "beta": 117.73}, "sites": [["La", "4i", 0.3384, 0, 0.1875], ["Y", "2a", 0, 0, 0], ["Y", "4i", 0.1161, 0, 0.4376], ["Pd", "4i", 0.3358, 0, 0.76]], "relaxed_in": "r²SCAN", "starting_structure": "a calculated one from the Alexandria database"}, "ground_state": {"method": "r²SCAN", "program": "dft", "energy_above_hull_meV_per_atom": 17, "magnetic_order": "ferromagnetic"}, "notes_on_the_results": {"notes": ["With 2% less and more volume (steps of 0.02 in ln V), and the shape and atoms relaxed, in the same magnetic order, the pressure changes by +0.99 and −0.91 GPa, which is a bulk modulus of 47.7 GPa. Each 1% of volume changes a by 0.27%, b by 0.35% and c by 0.32%, and the angles too.", "The integral of the spin density's size, which is 0.27 μB per atom, changes by −4.58% when squeezed and by +4.73% when stretched, so d ln m/d ln V is 2.33. The net moment changes by +0.044 and −0.053 μB per formula unit."]}, "run_times": {"this_property": ["r²SCAN relaxation in a fixed cell, 7 runs (7 atoms, 432 k-points, spin-polarised): from 44 s (2 steps) to 1.7 min (5 steps) on 16 vCPUs (AMD EPYC), summing to 7.8 min."]}}